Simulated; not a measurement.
{"formula": "K2ScNpS4", "space_group": "P2/m", "property": "refractive index and optical absorption", "method": {"name": "r²SCAN+rVV10 by independent particles, moved to HSE06's gap, without excitons, local fields, phonons or spin–orbit coupling", "program": "dft", "known_error": "In our test on PbTe, whose gap spin–orbit coupling nearly closes, this method falsely made it a solar cell of 28% efficiency."}, "notes": ["Spin–orbit coupling, which is left out, splits a partly filled f shell, and may change the gap and this spectrum markedly.", "The onsets share the error of HSE06's gap. We have no test on such magnets, and in our tests on four magnetic dioxides of actinides HSE06 missed the measured gap by 0.3 eV on average.", "The remaining notes are on the crystal's structure and ground state.", "A partly filled 5f shell has several states in r²SCAN, and a calculation can end in one that is up to 0.1 eV per atom above the lowest, with another gap and another ranking of the magnetic orders.", "The ground state's moments on neptunium are the spins alone, without the orbital moments that spin–orbit coupling brings. The real moments on neptunium, and their order, may be quite different, or they may vanish.", "r²SCAN puts the filled 5f levels of neptunium too high and the empty ones too low, so the real gap may be much wider than r²SCAN's.", "With spin–orbit coupling a gap in r²SCAN+rVV10 is usually too narrow, so it needn't be nearer the real one than the gap without.", "r²SCAN+rVV10 can choose the wrong magnetic order, or give one to a crystal that really has none."], "caution": "Some of these results are doubtful; see the notes after them.", "structure": {"cell": {"a": 6.904, "b": 3.98, "c": 7.591, "beta": 107.53}, "sites": [["K", "1a", 0, 0, 0], ["K", "1e", 0.5, 0.5, 0], ["Sc", "1f", 0, 0.5, 0.5], ["Np", "1g", 0.5, 0, 0.5], ["S", "2m", 0.2172, 0, 0.6969], ["S", "2n", 0.2479, 0.5, 0.2965]], "relaxed_in": "r²SCAN+rVV10", "starting_structure": "a calculated one from the Alexandria database"}, "values": {"refractive_index_at_long_wavelengths": 2.45, "electronic_permittivity": 5.99, "refractive_index_at_589_nm": 2.86, "refractive_index_at_589_nm_by_polarisation": {"perpendicular to the ab plane": 2.21, "along b": 3.06, "along a": 3.23}, "birefringence_at_long_wavelengths": 0.541, "birefringence_at_589_nm": 1.018, "abbe_number": null, "onset_of_direct_absorption_at_1_per_μm_eV": 1.26, "onset_above_band_gap_eV": 0.02, "onset_of_direct_absorption_at_10_per_μm_eV": 2.09, "direct_absorption_at_589_nm_per_μm": 11, "efficiency_of_an_ideal_solar_cell_0.5_μm_thick_by_direct_absorption_percent": 31.6}, "ground_state": {"method": "r²SCAN+rVV10", "program": "dft", "energy_above_hull_meV_per_atom": 22, "magnetic_order": "ferromagnetic", "kind_of_order_is_decided_in_this_method": false}, "notes_on_the_results": {"notes": ["Spin–orbit coupling takes much of r²SCAN+rVV10's gap, so this spectrum, which lacks it, may be far from the real one.", "Every transition is moved up by 1.10 eV, which makes the least direct gap 1.26 eV, as in HSE06. The band gap in HSE06 is 1.23 eV, and without phonons nothing is absorbed between the two.", "The transition across r²SCAN+rVV10's least direct gap, at Γ, is weak: its Kane energy 2|p|²/m is 0.34 eV, as a mean over polarisations. No transition at that point up to 3.0 eV higher has a mean Kane energy of 1 eV.", "Some polarisation reaches 1 per μm at 1.26 eV, and at 2.29 eV all of them do, a spread of 1.03 eV. The first polarisation lies along b and the last nearly perpendicular to the ab plane, 90° apart.", "Up to 8 eV, the mean ε₂, smoothed by 0.1 eV, has peaks of 4.8 at 2.4 eV, 5.6 at 4.8 eV and 5.6 at 6.2 eV.", "Light of 589 nm lies above the direct gap, so the index there is the real part of a complex one, which we haven't tested and which can change fast with the wavelength. The mean index doesn't rise from 656 nm to 486, where it is 2.74 and 2.13, so it has no Abbe number.", "Sunlight (AM1.5G) offers 38.4 mA/cm² above the band gap of 1.23 eV, of which a film 500 nm thick on a mirror, with no reflection at its front, absorbs 36.7. With only the radiative loss of a perfect absorber with that gap, a film's efficiency would be 31.6%. That is as uncertain as the absorption near the edge.", "The shift exceeds the gap that it corrects, so the strength of the absorption near the edge is uncertain. Where that absorption is strong, the index is uncertain too, even at long wavelengths. In a magnet one shift for all transitions is crude, and those within an ion's own shell, which colour many such crystals, are missing. With Np, spin–orbit coupling could lower the edge by anything from almost nothing to about 1.2 eV, and no value from this spectrum is corrected for that. If p, d or f levels of Np form a band edge, spin–orbit coupling mixes them, which can brighten a weak or forbidden transition, though not one that parity forbids, and can shrink the spread between polarisations. r²SCAN+rVV10 misplaces the f levels of Np, so the transitions from or to them are unreliable.", "The remaining notes are on the crystal's structure and ground state.", "The magnetic order is undecided, since the lowest states are too close to rank with confidence.", "The gap depends on the order: in r²SCAN+rVV10 and on the same k-points, another state, with opposed spins and no net moment, has a gap that is 0.12 eV wider."]}, "run_times": {"this_property": ["HSE06 single point with band energies, 2 runs (8 atoms, 48 k-points, bands at 5 k-points, spin-polarised): 2.7 to 5.4 min each on 16 vCPUs (Intel Xeon).", "PBEsol+U single point, 2 runs (8 atoms, 12 k-points, spin-polarised): 10 to 86 s each on 4 vCPUs (Intel Xeon).", "PBEsol+U search for the lowest filling of the orbitals (8 atoms, 12 k-points, spin-polarised, light settings): 71 s on 4 vCPUs (Intel Xeon).", "r²SCAN+rVV10 single point with independent-particle optics, 2 runs (8 atoms, 288 k-points, spin-polarised): 3.9 min (1 k-point for the optics, 28 empty bands) and 6.5 min (54 empty bands, k·p interpolation between the k-points) on 16 vCPUs.", "Together these used 5.1 vCPU-hours."]}}